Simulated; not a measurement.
{"formula": "SrNiAl4Si2", "space_group": "P4/mmm", "property": "optical response and colour of a metal", "method": {"name": "r²SCAN", "program": "dft", "known_error": "In our tests on 21 metals, its reflectance near 633 nm missed the measured one by 4 percentage points in the median, but by 19 to 28 in copper, TiN and AuAl₂, and in an earlier test by 38 in VN."}, "notes": ["The spectrum is that of independent particles, without local fields or spin–orbit coupling. The free electrons' damping isn't calculated, but taken as 0.1 eV. The transitions between bands are smeared by 0.1 eV, and their lifetimes, which would smooth peaks and dips, are left out.", "A reflectance is a flat surface's at normal incidence, and the colour is that of its mirror reflection in daylight. They and ε are means over polarisations. The film is free-standing and has that mean ε, and the sunlight is AM1.5G. The sphere is far smaller than the wavelength, and a value for a range is a mean over photon energy.", "The lowest plasmon is taken as the first energy at which ε₁ rises through zero with an ε₂ under 2, or under 5 if that zero is sharp. The strongest peak of energy loss can lie far higher. Over 8 eV ε₁ often grazes zero, so the plasmon can be many eV wide, and another zero could have counted. Its energy hasn't been tested against measurement."], "values": {"unscreened_plasma_energy_of_free_electrons_eV": 3.5, "least_unscreened_plasma_energy_over_polarisations_eV": 3.12, "polarisation_of_plasmon_and_onset": "across c", "lowest_plasmon_eV": 15.21, "interband_onset_eV": null, "reflectance_percent": {"450 nm": 54, "550 nm": 53, "633 nm": 50, "650 nm": 50}, "permittivity_at_633_nm": {"ε1": 13, "ε2": 23}, "interband_ε2": {"0.5 eV": 22, "0.75 eV": 22, "1 eV": 18, "1.25 eV": 20, "1.5 eV": 21, "2 eV": 23, "3 eV": 24, "5 eV": 8.6}, "colour_CIELAB": {"L*": 77, "a*": -1, "b*": -2, "C*": 2}, "sunlight_absorbed_by_an_opaque_piece_percent": 48, "daylight_through_a_10_nm_film_percent": 18, "width_of_hyperbolic_range_eV": 0.0, "absorption_of_a_small_sphere_in_water_um2_per_um3": {"400 to 700 nm": 8.9, "700 to 1350 nm": 4.5}, "mean_interband_ε2_from_800_to_2500_nm": 20}, "structure": {"cell": {"a": 4.17, "c": 8.121}, "sites": [["Sr", "1a", 0, 0, 0], ["Ni", "1b", 0, 0, 0.5], ["Al", "4i", 0, 0.5, 0.3387], ["Si", "2h", 0.5, 0.5, 0.1474]], "relaxed_in": "r²SCAN", "starting_structure": "a calculated one, made by putting other elements into a structure from the Materials Project or the Crystallography Open Database and relaxing it with the learned potential PET-OMat"}, "ground_state": {"method": "r²SCAN", "program": "dft", "energy_above_hull_meV_per_atom": 6, "magnetic_order": "none"}, "notes_on_the_results": {"notes": ["The free electrons' plasma energy is 3.50 eV (3.7 across c and 3.1 along c). The plasmon is given for light polarised across c, where the crystal conducts best. That polarisation's ε₁ first rises through zero at 0.93 eV, but with an ε₂ of 15 that is too damped to count as a plasmon. The lowest zero that is sharp, or has little loss, is the plasmon at 15.21 eV.", "Up to 8 eV, the mean ε₂ of the transitions between bands has a local peak of 25 at 2.3 eV. For light polarised across c, the ε₂ of the transitions between bands is already over 1 at 0.3 eV, the lowest energy that is looked at, so no onset is given. A clear window, in which it stays under 1 just above the plasmon, is looked for only where the plasmon lies under 5 eV.", "At 633 nm, depending on the polarisation, it reflects 48% across c and 55% along c, a contrast of 7 points.", "Between 0.5 and 5 eV, a small sphere of it in water absorbs with its most prominent peak at 0.96 eV, where its cross-section for each volume is 5.0 μm² per μm³ and ε is 1.5 + 14i for the polarisation that absorbs most. By 5 eV that cross-section has risen further, to 51. The sphere's plasmon needs ε₁ near −3.5 and a small ε₂.", "From 2.69 eV to 3.50 eV, ε₁ is negative for one polarisation and positive for another, and that is the widest of several such stretches. But to count as hyperbolic it has to be larger in size than ε₂ in both, and no such range is 0.05 eV wide. Within that stretch it comes nearest at 2.97 eV, where ε is 4.0 + 23i across c and −4.8 + 28i along c."]}, "run_times": {"this_property": ["r²SCAN single point with independent-particle optics (8 atoms, 432 k-points, 77 bands, k·p interpolation between the k-points): 51 s on 4 vCPUs (AMD EPYC)."]}}